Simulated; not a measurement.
{"formula": "Pt7InSn2Bi2", "space_group": "I4/mmm", "property": "Mössbauer parameters", "of": {"nucleus": "119Sn"}, "method": {"name": "r²SCAN", "program": "dft", "known_error": "In our tests its isomer shifts missed 27 measured ones by 0.12 mm/s on average, and its splittings were typically a quarter off, and too large for tin(II)."}, "notes": ["The parameters are for atoms at rest. Velocities are for the γ ray of 23.87 keV. The splitting has the sign of eQVzz, for the excited level's tabulated quadrupole moment Q of −132 mb (Stone, IAEA, INDC(NDS)-0833, 2021).", "The isomer shift is against CaSnO₃ or SnO₂, from the density at the nucleus by a straight line that is fitted to the measured shifts of 27 sites. How well it ranks similar crystals hasn't been tested.", "Spin–orbit coupling is left out, which can move the gradients at and beside Pt, In, Sn and Bi. In our tests it moved some heavy elements' by next to nothing, and Bi's in Bi₂Se₃ by over half."], "structure": {"cell": {"a": 3.963, "c": 32.428}, "sites": [["Pt", "2a", 0, 0, 0], ["Pt", "4e", 0, 0, 0.2002], ["Pt", "8g", 0, 0.5, 0.0642], ["In", "2b", 0, 0, 0.5], ["Sn", "4e", 0, 0, 0.1194], ["Bi", "4e", 0, 0, 0.287]], "relaxed_in": "r²SCAN", "starting_structure": "a calculated one from the Alexandria database"}, "values": {"sites": {"Sn": {"isomer_shift_mm_per_s": 1.91, "quadrupole_splitting_mm_per_s": 1.58, "Vzz_1e21_V_per_m2": -19.1, "asymmetry": 0, "Vzz_axis": "along c (towards a neighbouring Pt)"}}}, "ground_state": {"method": "r²SCAN", "program": "dft", "energy_above_hull_meV_per_atom": 91, "magnetic_order": "none"}, "notes_on_the_results": {"notes": ["By Löwdin's projections, Sn's valence shell holds 1.55 s and 2.53 p electrons, of which the p orbital along the axis of Vzz holds 0.99 electrons, and the two across it 0.77 each on average. These counts move charge from anions to cations, so they compare only between sites with like neighbours, and to about 0.03 electron. In our tests such counts followed large changes of a gradient, but not always those of about 10%. In a few test crystals an s electron was worth about +3.6 mm/s of shift, and a p electron −0.4."]}, "run_times": {"this_property": ["r²SCAN single point with electric field gradients (12 atoms, 784 k-points): 23 s on 16 vCPUs (Intel Xeon).", "r²SCAN single point with electric field gradients (12 atoms, 324 k-points): 30 s on 4 vCPUs (Intel Xeon).", "r²SCAN single point (12 atoms, 324 k-points): 53 s on 4 vCPUs (Intel Xeon).", "Together these used 12 vCPU-minutes."]}}